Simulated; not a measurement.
{"formula": "Bi4O5F2", "space_group": "P-1", "property": "Bader charges", "method": {"name": "r²SCAN, with Bader's analysis of the density", "program": "our DFT code", "known_error": "In our tests on over 100 crystals, our DFT code's and VASP's mean charges of an element differed by 0.01 e in the median, and by about 0.3 e at most, in perchlorates, where our DFT code's match a calculation with all the electrons."}, "notes": ["Sites are numbered by element in the order of the structure's list, and are given only where an element's atoms differ by 0.05 e or more.", "A Bader charge is not an oxidation state: in a salt it's usually smaller, and in an alloy it also counts how the atoms share the space.", "Our own script averages the atoms' charges, and gives any maximum of the density on a bond between two like atoms of a non-metal or metalloid to those atoms.", "The values leave out spin–orbit coupling.", "The remaining notes are on the crystal's structure and ground state.", "With spin–orbit coupling a gap in r²SCAN is usually too narrow, so it needn't be nearer the real one than the gap without."], "caution": "The crystal's structure or ground state is in some doubt; see the notes after the results.", "values": {"mean_charges_e": {"Bi": 1.94, "O": -1.24, "F": -0.8}, "charges_of_unlike_sites_e": {"O1": -1.28, "O2": -1.21, "O3": -1.24}, "mean_basin_volumes_Å3": {"Bi": 21.6, "O": 15.4, "F": 15.3}}, "structure": {"cell": {"a": 5.459, "b": 5.768, "c": 7.121, "alpha": 109.94, "beta": 104.94, "gamma": 100.95}, "sites": [["Bi", "2i", 0.0893, 0.8445, 0.2367], ["Bi", "2i", 0.4618, 0.5796, 0.7796], ["O", "1a", 0, 0, 0], ["O", "2i", 0.2386, 0.191, 0.6328], ["O", "2i", 0.2495, 0.5142, 0.0063], ["F", "2i", 0.2629, 0.5419, 0.4017]], "relaxed_in": "r²SCAN", "starting_structure": "a calculated one from the Alexandria database"}, "ground_state": {"method": "r²SCAN", "program": "our DFT code", "energy_above_hull_meV_per_atom": 95, "magnetic_order": "none"}, "notes_on_the_results": {"notes": ["The remaining notes are on the crystal's structure and ground state.", "Another structure of this formula, one from the Materials Project in space group P2_1, lies 73 meV per atom below the crystal.", "Without spin–orbit coupling, a wide gap in r²SCAN of an oxide of Bi is typically within about 10% of the measured edge of absorption."]}, "run_times": {"this_property": ["Our DFT code, r²SCAN single point with Bader charges (11 atoms, 210 k-points): 9 s on 16 vCPUs (Intel Xeon)."]}}